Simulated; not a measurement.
{"material": "amorphous Fe₈₀B₁₂Ge₈", "nominal_atomic_percent": {"B": 12.0, "Fe": 80.0, "Ge": 8.0}, "how_its_cells_were_made": "The learned potential PET-OMat-S 1.0 cooled 4 melts of about 100 atoms (starting temperature 2600 to 2900 K) at 72 to 78 K/ps, with its pressure corrected to DFT's, to 45% of their starting temperature, and then to 300 K in a few ps. VASP, in r²SCAN at one k-point, with collinear spin from a ferromagnetic start, then relaxed each glass's atoms and volume at 0 K. So fast a quench leaves more disorder than a real glass has, and the composition may really crystallise or unmix.", "cell": "Number 1 of 4. One cell's values scatter about the glass's.", "atoms_in_the_cell": {"B": 12, "Fe": 80, "Ge": 8}, "structure": {"method": "A learned potential's quench, relaxed in r²SCAN by VASP.", "cubic_cell_side_angstrom": 10.449, "positions_angstrom": {"B": [[5.16, 4.16, 7.75], [7.75, 5.5, 6.18], [4.88, 10.22, 3.18], [10.06, 8.79, 1.27], [3.45, 0.05, 0.13], [3.98, 5.43, 8.1], [3.43, 3.99, 7.21], [9.83, 1.54, 5.58], [1.81, 3.71, 9.91], [8.2, 9.12, 8.12], [5.74, 7.57, 8.95], [1.01, 5.25, 10.41]], "Fe": [[3.89, 7.48, 8.15], [9.65, 4.94, 6.89], [8.81, 3.46, 5.1], [7.87, 8.47, 1.35], [4.59, 10.18, 6.9], [6.41, 8.59, 7.31], [9.62, 10.0, 2.9], [8.75, 2.29, 7.33], [10.38, 3.97, 9.0], [6.12, 9.86, 4.95], [1.1, 9.92, 0.14], [4.28, 1.3, 4.46], [5.48, 7.44, 0.51], [5.48, 8.22, 3.01], [2.85, 4.97, 3.72], [9.05, 0.41, 8.79], [9.08, 0.16, 0.66], [9.1, 4.61, 2.87], [9.38, 5.84, 0.59], [7.27, 4.58, 0.86], [10.24, 8.93, 7.56], [8.45, 1.09, 4.23], [9.52, 8.53, 9.77], [0.99, 0.48, 4.48], [6.7, 0.61, 7.81], [6.96, 0.15, 2.62], [8.53, 10.2, 6.22], [4.8, 4.08, 5.58], [1.85, 5.06, 8.1], [0.5, 2.98, 6.52], [7.63, 7.15, 9.41], [4.76, 9.45, 9.17], [4.73, 1.46, 1.88], [0.75, 1.05, 1.92], [0.42, 0.66, 7.15], [2.53, 10.42, 8.62], [5.06, 5.53, 1.88], [1.74, 7.17, 4.38], [8.55, 7.25, 7.09], [1.31, 8.75, 2.59], [4.71, 3.56, 3.3], [10.37, 8.74, 5.04], [5.97, 6.13, 7.22], [8.04, 4.89, 8.65], [0.36, 3.45, 1.07], [5.21, 9.73, 1.09], [3.09, 5.89, 6.12], [0.95, 7.28, 0.6], [6.49, 1.78, 5.49], [2.63, 1.91, 0.38], [4.77, 1.31, 9.55], [3.11, 8.47, 0.34], [7.02, 9.57, 9.85], [2.2, 2.44, 8.15], [3.82, 3.67, 9.31], [3.16, 6.03, 10.13], [6.79, 7.17, 5.23], [10.22, 6.37, 8.86], [0.89, 5.59, 2.32], [9.75, 7.38, 2.76], [6.43, 2.98, 9.02], [2.84, 4.33, 1.31], [5.62, 5.44, 9.56], [0.74, 6.84, 6.61], [6.9, 3.72, 6.76], [6.82, 4.73, 4.36], [2.17, 8.81, 6.48], [6.87, 1.46, 0.51], [8.03, 8.67, 3.98], [3.18, 7.06, 2.27], [3.19, 9.37, 4.35], [9.09, 6.32, 4.76], [2.62, 3.17, 5.4], [4.8, 6.17, 4.23], [0.25, 2.7, 3.76], [5.14, 3.41, 0.71], [4.59, 2.17, 7.16], [2.97, 10.34, 2.17], [8.99, 2.19, 2.05], [0.48, 1.67, 9.66]], "Ge": [[8.69, 2.73, 10.06], [2.55, 2.39, 2.92], [0.67, 4.92, 4.87], [2.62, 0.85, 6.23], [1.63, 8.02, 8.82], [4.52, 7.96, 5.82], [7.34, 6.48, 2.67], [6.84, 2.71, 2.87]]}}, "density": {"method": "The volume that VASP's r²SCAN gave after the learned potential's quench.", "known_error": "Against 31 measured amorphous metals it was 3% high on average, and its root-mean-square error in a change was 9%.", "g_per_cm3": 7.54}}